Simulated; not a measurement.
{"formula": "FrPdF3", "space_group": "Pm-3m", "property": "refractive index and optical absorption", "method": {"name": "r²SCAN by independent particles, moved to HSE06's gap, without excitons, local fields, phonons or spin–orbit coupling", "program": "dft", "known_error": "We have no test on magnets, and in our tests on 54 other crystals with direct gaps over 1.2 eV, it missed the refractive index measured below the gap by 3% on average."}, "notes": ["In a magnet one shift for all transitions is crude, and those within an ion's own shell, which colour many such crystals, are missing.", "Spin–orbit coupling, which is left out, may change the gap and this spectrum.", "The onsets share the error of HSE06's gap. In our one test on a magnet of a 4d or 5d metal HSE06's gap was about 2 eV wider than the measured one, and in 44 magnetic insulators of 3d metals it missed by 0.7 eV on average.", "The remaining notes are on the crystal's structure and ground state.", "Rough estimates, from structures that learned potentials relaxed, put some other structures of this formula higher, and DFT didn't calculate them.", "Nearly all the compounds of Fr from which the hull is built are copies of like elements' compounds, so a missing competing phase is likelier than usual.", "r²SCAN can choose the wrong magnetic order, or give one to a crystal that really has none."], "caution": "The crystal's structure or ground state is in some doubt; see the notes after the results.", "structure": {"cell": {"a": 4.411}, "sites": [["Fr", "1a", 0, 0, 0], ["Pd", "1b", 0.5, 0.5, 0.5], ["F", "3c", 0, 0.5, 0.5]], "relaxed_in": "r²SCAN", "starting_structure": "a guess, made by putting other elements into another crystal's structure, with its cell estimated from like compounds, by learned potentials and a fit to DFT's volumes"}, "values": {"refractive_index_at_long_wavelengths": 1.93, "electronic_permittivity": 3.71, "refractive_index_at_589_nm": 2.02, "abbe_number": 12, "onset_of_direct_absorption_at_1_per_μm_eV": 4.04, "onset_above_band_gap_eV": 0.41, "onset_of_direct_absorption_at_10_per_μm_eV": 4.06, "direct_absorption_at_589_nm_per_μm": 0, "efficiency_of_an_ideal_solar_cell_0.5_μm_thick_by_direct_absorption_percent": 0.0}, "ground_state": {"method": "r²SCAN", "program": "dft", "energy_above_hull_meV_per_atom": 1, "magnetic_order": "antiferromagnetic"}, "notes_on_the_results": {"notes": ["Every transition is moved up by 1.89 eV, which makes the least direct gap 3.98 eV, as in HSE06. The band gap in HSE06 is 3.64 eV, and without phonons nothing is absorbed between the two.", "The transition across r²SCAN's least direct gap is forbidden or nearly so: its Kane energy 2|p|²/m is under 0.01 eV. No transition at that point up to 3.0 eV higher has a mean Kane energy of 1 eV. But absorption is strong just above that gap, so the transition across the least direct gap doesn't describe the edge.", "Up to 11 eV, the mean ε₂, smoothed by 0.1 eV, has peaks of 14 at 4.2 eV, 1.7 at 7.7 eV and 0.93 at 9.8 eV.", "The remaining notes are on the crystal's structure and ground state.", "Without a U, the gap in r²SCAN of a compound with moments on an open d shell can be several times too narrow."]}, "run_times": {"this_property": ["HSE06 single point (10 atoms, 4×4×4 k-mesh, spin-polarised): 21 s on 16 vCPUs (Intel Xeon).", "r²SCAN single point with independent-particle optics, 2 runs (10 atoms, 6×6×6 k-mesh, spin-polarised): 26 s (1 k-point for the optics, 26 empty bands) and 3.6 min (45 empty bands, k·p interpolation between the k-points) on 4 vCPUs (Intel Xeon).", "Together these used 22 vCPU-minutes."]}}